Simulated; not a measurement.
{"material": "Cd(0001) on CoSi₂(110) (fluorite structure)", "family": "metal films on silicides and a germanide", "design": {"metal": "Cd(0001)", "substrate": "CoSi2(110)"}, "interface": "Cd(0001) on CoSi₂(110) (fluorite structure)", "metal_structure": "hcp", "model": "A clean film on a clean face, at 0 K. It is strained to a common cell with at least six of its atoms to a layer, and never to a smaller one or a multiple of that, even where the two lattices match, so it usually meets the face at many different sites. The work of adhesion is the work to part them, or twice the metal's surface energy if that is less. The contact angle follows from it by the Young–Dupré equation.", "method": "r²SCAN+rVV10 with PAW at 450 eV, in the DFT code. The learned potential PET-MAD searched for the face's reconstruction and the film's placing, and DFT relaxed the lowest that it found, with the ceramic's lower half held and the film's outer layers rigid. There is no dipole correction. Each material's crystal and surface energy, and an insulator's band edges, were calculated once beforehand, and aren't among this design's timed runs.", "check_against_measurements": {"summary": "No measurement of wetting was found for these crystals, so the values are unchecked. On insulating oxides and halides, the same method's changes were 0.73 J/m² off, against 0.84 for predicting none.", "properties": {}}, "work_of_adhesion_J_per_m2": 0.92, "work_to_part_J_per_m2": 1.75, "work_to_part_before_sides_relax_J_per_m2": 1.88, "work_to_part_by_PET_MAD_J_per_m2": 1.25, "given_back_as_sides_relax_J_per_m2": {"film": 0.08, "ceramic": 0.05}, "contact_angle_degrees": 0, "metal_surface_energy_J_per_m2": 0.46, "ceramic_surface_energy_mean_of_both_faces_J_per_m2": 2.19, "first_layer_above_highest_ceramic_atom_angstrom": 2.3, "first_layer_to_nearest_ceramic_atom": {"Cd–Si": {"least_angstrom": 2.65, "mean_angstrom": 2.76, "film_atoms": 10, "film_atoms_near_the_least": 9, "near_means_within_angstrom": 0.35}, "Cd–Co": {"least_angstrom": 2.64, "mean_angstrom": 2.87, "film_atoms": 10, "film_atoms_near_the_least": 7, "near_means_within_angstrom": 0.35}}, "in_the_top_angstrom_of_a_cell_of_the_bare_face": "1 Co and 2 Si", "area_angstrom2": 79.7, "film_principal_strains": [0.0322, 0.0113], "angle_as_laid_between_film_shortest_in_plane_bond_and_face_shortest_repeat_degrees": 0.0, "k_mesh": [5, 2, 1], "crystals": ["CoSi₂ is indexed in Fm-3m, with a = 5.308 Å, as DFT relaxed it. It started from the Crystallography Open Database's entry 1008148, which PET-MAD relaxed first."], "structure_relaxed_by_PET_MAD": {"cell_angstrom": [[0.0, 5.308, 0.0], [-15.013, 0.0, 0.0], [0.0, 0.0, 29.021]], "elements": ["Si", "Si", "Si", "Si", "Si", "Si", "Si", "Si", "Co", "Co", "Co", "Co", "Si", "Si", "Si", "Si", "Si", "Si", "Si", "Si", "Co", "Co", "Co", "Co", "Si", "Si", "Si", "Si", "Si", "Si", "Si", "Si", "Co", "Co", "Co", "Co", "Si", "Si", "Si", "Si", "Si", "Si", "Si", "Si", "Co", "Co", "Co", "Co", "Si", "Si", "Si", "Si", "Si", "Si", "Si", "Si", "Co", "Co", "Co", "Co", "Cd", "Cd", "Cd", "Cd", "Cd", "Cd", "Cd", "Cd", "Cd", "Cd", "Cd", "Cd", "Cd", "Cd", "Cd", "Cd", "Cd", "Cd", "Cd", "Cd", "Cd", "Cd", "Cd", "Cd", "Cd", "Cd", "Cd", "Cd", "Cd", "Cd", "Cd", "Cd", "Cd", "Cd", "Cd", "Cd", "Cd", "Cd", "Cd", "Cd"], "positions_angstrom": [[-9.376, 3.995, 5.572], [-5.623, 3.995, 5.572], [-1.87, 3.995, 5.572], [-13.129, 3.995, 5.572], [-9.376, 1.321, 5.571], [-5.623, 1.321, 5.571], [-1.87, 1.321, 5.571], [-13.129, 1.321, 5.571], [-11.252, 0.004, 5.5], [-7.499, 0.004, 5.5], [-3.746, 0.004, 5.5], [-15.005, 0.004, 5.5], [-11.255, 1.316, 7.375], [-7.502, 1.316, 7.375], [-3.749, 1.316, 7.375], [-15.008, 1.316, 7.375], [-11.255, 3.996, 7.374], [-7.502, 3.996, 7.374], [-3.749, 3.996, 7.374], [-15.008, 3.996, 7.374], [-9.379, 2.656, 7.408], [-5.626, 2.656, 7.408], [-1.873, 2.656, 7.408], [-13.132, 2.656, 7.408], [-9.383, 3.981, 9.267], [-5.63, 3.981, 9.267], [-1.876, 3.981, 9.267], [-13.136, 3.981, 9.267], [-9.383, 1.327, 9.267], [-5.63, 1.327, 9.267], [-1.876, 1.327, 9.267], [-13.136, 1.327, 9.267], [-11.259, 0.0, 9.267], [-7.506, 0.0, 9.267], [-3.753, 0.0, 9.267], [0.0, 0.0, 9.267], [-11.261, 1.312, 11.156], [-7.504, 1.322, 11.156], [-3.749, 1.304, 11.158], [-15.012, 1.287, 11.167], [-11.259, 4.0, 11.157], [-7.505, 4.015, 11.163], [-3.753, 3.997, 11.158], [-15.011, 3.989, 11.162], [-9.384, 2.674, 11.156], [-5.628, 2.668, 11.158], [-1.872, 2.633, 11.156], [-13.144, 2.639, 11.159], [-9.369, 4.008, 12.975], [-5.639, 4.005, 12.97], [-1.884, 3.994, 12.904], [-13.12, 3.996, 12.92], [-9.39, 1.299, 12.895], [-5.613, 1.297, 12.905], [-1.863, 1.291, 12.959], [-13.148, 1.29, 12.951], [-11.262, -0.001, 13.085], [-7.504, 0.025, 13.094], [-3.745, -0.01, 13.095], [-15.014, -0.035, 13.132], [-1.542, 4.108, 15.54], [-0.057, 6.822, 15.3], [-4.51, 4.05, 15.477], [-3.185, 6.755, 15.373], [-7.575, 3.979, 15.371], [-6.149, 6.694, 15.511], [-10.654, 4.023, 15.437], [-9.027, 6.696, 15.524], [-13.636, 4.101, 15.543], [-11.97, 6.728, 15.408], [-3.062, 4.971, 18.082], [-1.564, 7.581, 18.008], [-6.07, 4.968, 18.033], [-4.555, 7.623, 18.048], [-9.085, 4.965, 18.018], [-7.574, 7.649, 18.085], [-12.092, 4.971, 18.064], [-10.598, 7.632, 18.059], [-0.074, 4.962, 18.122], [-13.596, 7.587, 18.015], [-1.567, 4.119, 20.736], [-0.066, 6.773, 20.736], [-4.57, 4.119, 20.736], [-3.068, 6.773, 20.736], [-7.572, 4.119, 20.736], [-6.071, 6.773, 20.736], [-10.575, 4.119, 20.736], [-9.073, 6.773, 20.736], [-13.577, 4.119, 20.736], [-12.076, 6.773, 20.736], [-3.068, 5.004, 23.521], [-1.567, 7.657, 23.521], [-6.071, 5.004, 23.521], [-4.57, 7.657, 23.521], [-9.073, 5.004, 23.521], [-7.572, 7.657, 23.521], [-12.076, 5.004, 23.521], [-10.575, 7.657, 23.521], [-0.066, 5.004, 23.521], [-13.577, 7.657, 23.521]]}, "structure_relaxed_by_DFT": {"cell_angstrom": [[0.0, 5.308, 0.0], [-15.013, 0.0, 0.0], [0.0, 0.0, 29.021]], "elements": ["Si", "Si", "Si", "Si", "Si", "Si", "Si", "Si", "Co", "Co", "Co", "Co", "Si", "Si", "Si", "Si", "Si", "Si", "Si", "Si", "Co", "Co", "Co", "Co", "Si", "Si", "Si", "Si", "Si", "Si", "Si", "Si", "Co", "Co", "Co", "Co", "Si", "Si", "Si", "Si", "Si", "Si", "Si", "Si", "Co", "Co", "Co", "Co", "Si", "Si", "Si", "Si", "Si", "Si", "Si", "Si", "Co", "Co", "Co", "Co", "Cd", "Cd", "Cd", "Cd", "Cd", "Cd", "Cd", "Cd", "Cd", "Cd", "Cd", "Cd", "Cd", "Cd", "Cd", "Cd", "Cd", "Cd", "Cd", "Cd", "Cd", "Cd", "Cd", "Cd", "Cd", "Cd", "Cd", "Cd", "Cd", "Cd", "Cd", "Cd", "Cd", "Cd", "Cd", "Cd", "Cd", "Cd", "Cd", "Cd"], "positions_angstrom": [[-9.376, 3.995, 5.572], [-5.623, 3.995, 5.572], [-1.87, 3.995, 5.572], [-13.129, 3.995, 5.572], [-9.376, 1.321, 5.571], [-5.623, 1.321, 5.571], [-1.87, 1.321, 5.571], [-13.129, 1.321, 5.571], [-11.252, 0.004, 5.5], [-7.499, 0.004, 5.5], [-3.746, 0.004, 5.5], [-15.005, 0.004, 5.5], [-11.255, 1.316, 7.375], [-7.502, 1.316, 7.375], [-3.749, 1.316, 7.375], [-15.008, 1.316, 7.375], [-11.255, 3.996, 7.374], [-7.502, 3.996, 7.374], [-3.749, 3.996, 7.374], [-15.008, 3.996, 7.374], [-9.379, 2.656, 7.408], [-5.626, 2.656, 7.408], [-1.873, 2.656, 7.408], [-13.132, 2.656, 7.408], [-9.383, 3.981, 9.267], [-5.63, 3.981, 9.267], [-1.876, 3.981, 9.267], [-13.136, 3.981, 9.267], [-9.383, 1.327, 9.267], [-5.63, 1.327, 9.267], [-1.876, 1.327, 9.267], [-13.136, 1.327, 9.267], [-11.259, 0.0, 9.267], [-7.506, 0.0, 9.267], [-3.753, 0.0, 9.267], [0.0, 0.0, 9.267], [-11.266, 1.309, 11.14], [-7.507, 1.325, 11.142], [-3.75, 1.303, 11.142], [-15.015, 1.281, 11.15], [-11.259, 4.001, 11.14], [-7.508, 4.019, 11.151], [-3.757, 3.998, 11.14], [-15.014, 3.99, 11.144], [-9.387, 2.676, 11.173], [-5.627, 2.671, 11.173], [-1.871, 2.631, 11.165], [-13.147, 2.636, 11.167], [-9.376, 4.027, 12.971], [-5.643, 4.026, 12.958], [-1.887, 4.009, 12.875], [-13.129, 4.011, 12.888], [-9.4, 1.284, 12.89], [-5.613, 1.285, 12.899], [-1.865, 1.284, 12.951], [-13.156, 1.282, 12.945], [-11.277, -0.0, 13.071], [-7.506, 0.038, 13.08], [-3.74, -0.009, 13.081], [-15.019, -0.044, 13.13], [-1.539, 4.11, 15.495], [-0.054, 6.808, 15.275], [-4.518, 4.079, 15.451], [-3.186, 6.764, 15.349], [-7.57, 4.073, 15.397], [-6.15, 6.765, 15.496], [-10.627, 4.089, 15.445], [-9.022, 6.779, 15.512], [-13.624, 4.108, 15.494], [-11.959, 6.767, 15.372], [-3.048, 4.956, 18.004], [-1.566, 7.563, 17.906], [-6.058, 4.981, 17.96], [-4.563, 7.618, 17.99], [-9.09, 4.986, 17.964], [-7.576, 7.666, 18.045], [-12.108, 4.963, 17.992], [-10.59, 7.631, 18.005], [-0.075, 4.94, 18.06], [-13.589, 7.568, 17.916], [-1.57, 4.104, 20.614], [-0.069, 6.758, 20.614], [-4.573, 4.104, 20.614], [-3.072, 6.758, 20.614], [-7.575, 4.104, 20.614], [-6.074, 6.758, 20.614], [-10.578, 4.104, 20.614], [-9.077, 6.758, 20.614], [-13.58, 4.104, 20.614], [-12.079, 6.758, 20.614], [-3.072, 4.989, 23.399], [-1.57, 7.642, 23.399], [-6.074, 4.989, 23.399], [-4.573, 7.642, 23.399], [-9.077, 4.989, 23.399], [-7.575, 7.642, 23.399], [-12.079, 4.989, 23.399], [-10.578, 7.642, 23.399], [-0.069, 4.989, 23.399], [-13.58, 7.642, 23.399]]}, "work_of_adhesion_is_capped": "The calculated work to part is larger than the metal's own work of cohesion, so the work of adhesion is the latter. The work to part is the interface's, and a margin of under about 0.1 J/m² doesn't settle which would break first.", "run_times": ["search of a film's placings with PET-MAD (100 atoms): 65 s on 16 vCPUs (AMD EPYC).", "r²SCAN+rVV10 relaxation of a slab, 5 runs (40 to 100 atoms): 30 to 206 s each on 16 vCPUs (AMD EPYC)."]}